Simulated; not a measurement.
{"material": "amorphous Sc₀.₈Tm₀.₂O₁.₀₉N₀.₂₇ on GaN", "family": "amorphous insulators on GaN and silicon carbide", "design": {"channel": "GaN", "host": "Sc", "guest": "Tm", "share": 0.2, "nitrogen": 0.2}, "what": "one cell of amorphous Sc₀.₈Tm₀.₂O₁.₀₉N₀.₂₇", "formula": "Sc36Tm9N13O48", "method": "Quenched from the melt with the learned potential PET-MAD, which also gave the vibrations, and relaxed with its cell in r²SCAN (our DFT code). The gap with vibrations is from one snapshot, so its difference from the gap at rest is noisy. A gap is at Γ. It passes over one filled level for every 20 anions, and up to as many empty ones that are spread over fewer than ten atoms. The optical permittivity is from r²SCAN in VASP.", "check_against_measurements": {"summary": "Barriers for holes were compared with 18 photoemission values from three groups, mostly of simple oxides on GaN. A change of insulator within one group's values was 0.63 eV off, against 1.03 eV for predicting no change, but among the metal oxides alone it was hardly better than predicting no change. Barriers for electrons failed the same check (1.6 eV off, no better than no change), and oxynitrides, the interface's own dipole and the other properties are unchecked.", "properties": {"barrier for holes": {"bar": "missed, with an error in a change of 0.63 eV, where 0.5 was allowed and predicting no change gives 1.03", "least_change_taken_as_resolved": "0.65 eV"}}, "failed": {"barrier for electrons": "an error in a change of 1.63 eV, against a bar of 0.50 and 1.60 for predicting no change"}}, "known_limit": "Against 12 measured cases on GaN and SiC, ten of this method's conduction edges were within about 0.8 eV, as often high as low. MgO's was about 3 eV too low, and that of an oxide of Al and Ti 1.5 eV too high. So a change in the barrier for electrons between insulators was no better than predicting none. Where our DFT code holds a lanthanide's 4f shell in the core, it uses pslibrary's PAW files with an added f projector. That projector was set by agreement with VASP, so a repeat in VASP isn't wholly independent.", "caveats": ["The learned potential treated Tm as Lu. DFT has Tm with its 4f shell in the core, so the edges leave out any 4f levels.", "By our own rule, a cell is partly crystallised if its cations' strongest Bragg peak is over half a perfect crystal's. Glassy ones have 0.15 to 0.4 of it, and some lie between.", "The hybrid's gaps of these glasses can miss those of real films by about 2 eV either way. Silica's is 9.9 eV against a measured 8.9 (Afanas'ev and Stesmans, 2000), and MgO's barriers on GaN are 2.3 eV for holes and 0.1 for electrons, against a measured 1.2 and 2.8 (Supardan and colleagues, 2019)."], "quench_ps": 13.8, "partly_crystallised": false, "gap_ev": {"r2scan": 3.297, "hse06": 4.257, "dielectric_dependent_pbe0": 4.738, "dielectric_dependent_pbe0_with_vibrations": 4.153}, "cations": {"Sc": {"anions_around": 5.389, "median_bond_angstrom": 2.107}, "Tm": {"anions_around": 6.111, "median_bond_angstrom": 2.244}}, "largest_force_left_ev_angstrom": 0.047, "structure_from_learned_potential": {"lattice_angstrom": [[11.212, 0.0, 0.0], [0.0, 11.212, 0.0], [0.0, 0.0, 11.212]], "sites_fractional": [["O", 0.6852, 0.775, 0.2345], ["O", 0.7144, 0.888, 0.4705], ["O", 0.2585, 0.7184, 0.5172], ["Tm", 0.8604, 0.7811, 0.7299], ["N", 0.1819, 0.7561, 0.247], ["O", 0.0266, 0.2519, 0.1215], ["Sc", 0.2633, 0.8932, 0.1549], ["Sc", 0.9941, 0.0413, 0.7603], ["Sc", 0.7002, 0.5377, 0.6666], ["O", 0.5805, 0.1127, 0.9668], ["Sc", 0.6232, 0.1608, 0.3639], ["O", 0.9302, 0.7465, 0.3855], ["N", 0.775, 0.5702, 0.0559], ["Sc", 0.2283, 0.5538, 0.586], ["Sc", 0.1766, 0.6328, 0.1059], ["O", 0.4886, 0.8532, 0.5933], ["Sc", 0.3936, 0.7157, 0.9638], ["Tm", 0.5388, 0.447, 0.4228], ["O", 0.3203, 0.0105, 0.283], ["O", 0.446, 0.3523, 0.7448], ["Sc", 0.2152, 0.0956, 0.587], ["Sc", 0.1004, 0.3243, 0.5318], ["Sc", 0.6127, 0.0011, 0.5863], ["Tm", 0.7313, 0.0286, 0.8765], ["N", 0.973, 0.9143, 0.6234], ["N", 0.5257, 0.347, 0.0166], ["Sc", 0.5333, 0.694, 0.2117], ["O", 0.7731, 0.3419, 0.0357], ["O", 0.051, 0.5083, 0.1319], ["N", 0.5879, 0.1426, 0.7177], ["Sc", 0.1322, 0.8248, 0.6179], ["O", 0.4984, 0.2859, 0.3296], ["O", 0.3757, 0.5239, 0.4743], ["O", 0.8132, 0.1125, 0.0654], ["Sc", 0.9088, 0.1689, 0.227], ["O", 0.9771, 0.4152, 0.8926], ["Sc", 0.6623, 0.457, 0.9459], ["N", 0.2651, 0.241, 0.492], ["O", 0.3755, 0.6202, 0.7147], ["Sc", 0.2757, 0.6408, 0.3507], ["N", 0.3174, 0.1298, 0.7395], ["O", 0.9727, 0.6658, 0.8471], ["O", 0.9909, 0.7393, 0.0832], ["Sc", 0.9701, 0.5924, 0.477], ["Sc", 0.9417, 0.5685, 0.0009], ["Sc", 0.7253, 0.2486, 0.6856], ["Sc", 0.0108, 0.8278, 0.2428], ["O", 0.6037, 0.0642, 0.21], ["O", 0.9091, 0.9217, 0.8722], ["O", 0.3352, 0.0373, 0.0075], ["Sc", 0.4403, 0.6839, 0.5475], ["O", 0.611, 0.5413, 0.2795], ["Sc", 0.7597, 0.4628, 0.2055], ["Sc", 0.6549, 0.2203, 0.0993], ["O", 0.5378, 0.6312, 0.0361], ["O", 0.7603, 0.1366, 0.5145], ["O", 0.6681, 0.3711, 0.5468], ["Tm", 0.8328, 0.3366, 0.4437], ["N", 0.1799, 0.4273, 0.7133], ["O", 0.849, 0.1623, 0.8008], ["O", 0.8289, 0.6426, 0.5917], ["O", 0.9456, 0.4211, 0.588], ["Sc", 0.6899, 0.7118, 0.9865], ["Sc", 0.5639, 0.7942, 0.7505], ["O", 0.1516, 0.9128, 0.7872], ["O", 0.6022, 0.6114, 0.5293], ["O", 0.071, 0.6455, 0.6257], ["O", 0.0054, 0.2737, 0.3763], ["Tm", 0.7362, 0.707, 0.4131], ["O", 0.8437, 0.5117, 0.3631], ["Sc", 0.3136, 0.9722, 0.8387], ["Sc", 0.3864, 0.9223, 0.4299], ["N", 0.4831, 0.0807, 0.4735], ["Tm", 0.749, 0.9483, 0.1799], ["O", 0.2853, 0.5212, 0.2124], ["O", 0.1306, 0.4982, 0.4294], ["O", 0.4289, 0.8186, 0.12], ["Tm", 0.8743, 0.9791, 0.4705], ["Sc", 0.4409, 0.2134, 0.6232], ["O", 0.225, 0.7759, 0.9949], ["N", 0.6764, 0.6585, 0.8086], ["Sc", 0.5037, 0.9633, 0.0351], ["O", 0.6792, 0.8929, 0.0108], ["Sc", 0.0565, 0.8464, 0.9552], ["O", 0.2892, 0.2973, 0.9417], ["O", 0.0724, 0.1833, 0.652], ["O", 0.7014, 0.9052, 0.7284], ["O", 0.4365, 0.7433, 0.3627], ["O", 0.0749, 0.1551, 0.8991], ["Sc", 0.3521, 0.1832, 0.343], ["Sc", 0.3636, 0.4, 0.0833], ["Sc", 0.3362, 0.4742, 0.8103], ["Sc", 0.0097, 0.5065, 0.7424], ["O", 0.3072, 0.546, 0.9757], ["Sc", 0.9174, 0.2567, 0.9579], ["N", 0.7527, 0.2749, 0.2754], ["Tm", 0.1208, 0.384, 0.2526], ["O", 0.1067, 0.9656, 0.0935], ["O", 0.7182, 0.4003, 0.7848], ["O", 0.2682, 0.2708, 0.1935], ["Tm", 0.1809, 0.1494, 0.0614], ["Sc", 0.1825, 0.256, 0.7964], ["O", 0.232, 0.9395, 0.5174], ["Sc", 0.4662, 0.2276, 0.8813], ["N", 0.9113, 0.9912, 0.281], ["N", 0.4577, 0.8639, 0.8764]]}, "structure_after_r2scan": {"lattice_angstrom": [[11.389, 0.253, -0.02], [0.253, 11.157, -0.255], [-0.02, -0.255, 11.076]], "sites_fractional": [["O", 0.6674, 0.7633, 0.2189], ["O", 0.7033, 0.9078, 0.4393], ["O", 0.2564, 0.7058, 0.5311], ["Tm", 0.8659, 0.7781, 0.7282], ["N", 0.1863, 0.7664, 0.2519], ["O", 0.0059, 0.2552, 0.1182], ["Sc", 0.2617, 0.9026, 0.154], ["Sc", 0.9933, 0.0438, 0.7602], ["Sc", 0.7072, 0.5417, 0.667], ["O", 0.5742, 0.1079, 0.9677], ["Sc", 0.6137, 0.159, 0.3681], ["O", 0.9076, 0.7259, 0.3663], ["N", 0.7922, 0.5608, 0.0574], ["Sc", 0.2165, 0.5361, 0.5623], ["Sc", 0.1964, 0.6432, 0.1], ["O", 0.4945, 0.8576, 0.5977], ["Sc", 0.4009, 0.7159, 0.9454], ["Tm", 0.5445, 0.4529, 0.4245], ["O", 0.3178, 0.0183, 0.2862], ["O", 0.4431, 0.3548, 0.7508], ["Sc", 0.2169, 0.0889, 0.596], ["Sc", 0.0925, 0.308, 0.5276], ["Sc", 0.6075, 0.0034, 0.5911], ["Tm", 0.7358, 0.0266, 0.8863], ["N", 0.9734, 0.9147, 0.6164], ["N", 0.5183, 0.3463, 0.0255], ["Sc", 0.5177, 0.6748, 0.2003], ["O", 0.7614, 0.3328, 0.036], ["O", 0.0886, 0.511, 0.1189], ["N", 0.5813, 0.1488, 0.7197], ["Sc", 0.1324, 0.8234, 0.6165], ["O", 0.4904, 0.2885, 0.3381], ["O", 0.3788, 0.5226, 0.4846], ["O", 0.8013, 0.099, 0.0691], ["Sc", 0.9026, 0.1478, 0.2131], ["O", 0.984, 0.4113, 0.8848], ["Sc", 0.6519, 0.4547, 0.953], ["N", 0.2623, 0.235, 0.5053], ["O", 0.4081, 0.6427, 0.7519], ["Sc", 0.2931, 0.6596, 0.3508], ["N", 0.3172, 0.1327, 0.7479], ["O", 0.9797, 0.664, 0.8459], ["O", 0.006, 0.7399, 0.0795], ["Sc", 0.9584, 0.5848, 0.4688], ["Sc", 0.9573, 0.5707, 0.0019], ["Sc", 0.7157, 0.2497, 0.6892], ["Sc", 0.0059, 0.8142, 0.2491], ["O", 0.5901, 0.0623, 0.2109], ["O", 0.9145, 0.9238, 0.8693], ["O", 0.3323, 0.0392, 0.0166], ["Sc", 0.4316, 0.6878, 0.5716], ["O", 0.6338, 0.546, 0.2929], ["Sc", 0.7689, 0.4508, 0.201], ["Sc", 0.6463, 0.2162, 0.1042], ["O", 0.5485, 0.6223, 0.0176], ["O", 0.7574, 0.1444, 0.5198], ["O", 0.6731, 0.3785, 0.5465], ["Tm", 0.8326, 0.3193, 0.4442], ["N", 0.1836, 0.4345, 0.7103], ["O", 0.8433, 0.1627, 0.8031], ["O", 0.819, 0.6469, 0.5733], ["O", 0.9401, 0.4229, 0.5863], ["Sc", 0.7004, 0.7069, 0.9971], ["Sc", 0.5783, 0.7984, 0.7543], ["O", 0.1523, 0.9177, 0.7833], ["O", 0.5948, 0.6181, 0.5438], ["O", 0.0607, 0.6452, 0.6133], ["O", 0.0017, 0.2413, 0.381], ["Tm", 0.7119, 0.7155, 0.4087], ["O", 0.8932, 0.4664, 0.3299], ["Sc", 0.3123, 0.9734, 0.8438], ["Sc", 0.3955, 0.9289, 0.4281], ["N", 0.4809, 0.0851, 0.4769], ["Tm", 0.7341, 0.9355, 0.196], ["O", 0.3536, 0.5632, 0.205], ["O", 0.1217, 0.4768, 0.4244], ["O", 0.4276, 0.815, 0.118], ["Tm", 0.8675, 0.9847, 0.4701], ["Sc", 0.4288, 0.2174, 0.6231], ["O", 0.2313, 0.7828, 0.9868], ["N", 0.7036, 0.6727, 0.808], ["Sc", 0.5026, 0.963, 0.041], ["O", 0.6823, 0.8894, 0.0123], ["Sc", 0.0611, 0.8545, 0.9564], ["O", 0.2815, 0.2957, 0.9506], ["O", 0.0717, 0.1819, 0.6555], ["O", 0.7089, 0.909, 0.7209], ["O", 0.4437, 0.7461, 0.3719], ["O", 0.0729, 0.1612, 0.8983], ["Sc", 0.3428, 0.1927, 0.3442], ["Sc", 0.3575, 0.4039, 0.0885], ["Sc", 0.3381, 0.4863, 0.8038], ["Sc", 0.015, 0.51, 0.7377], ["O", 0.311, 0.5486, 0.9729], ["Sc", 0.914, 0.2659, 0.9491], ["N", 0.7446, 0.2614, 0.2755], ["Tm", 0.0761, 0.3834, 0.2522], ["O", 0.1087, 0.9802, 0.0869], ["O", 0.7077, 0.4061, 0.7887], ["O", 0.2492, 0.2877, 0.2056], ["Tm", 0.1789, 0.1611, 0.0617], ["Sc", 0.1761, 0.2669, 0.8033], ["O", 0.2453, 0.9295, 0.5238], ["Sc", 0.4614, 0.2238, 0.8814], ["N", 0.9074, 0.977, 0.2786], ["N", 0.462, 0.8708, 0.877]]}, "run_times": ["r²SCAN and HSE06 on the channel's crystal in our DFT code (4 atoms): 11 s on 16 vCPUs (Intel Xeon).", "melt, quench and vibrations of the glass with PET-MAD, 6 runs (106 atoms): 1,143 to 3,669 s each on 4 vCPUs (AMD EPYC, Intel Xeon).", "r²SCAN relaxation of the glass in our DFT code, 6 runs (106 atoms): 164 to 785 s each on 16 vCPUs (AMD EPYC, Intel Xeon).", "levels of the glass in our DFT code, once with HSE06 and twice with dielectric-dependent PBE0, 6 runs (106 atoms): 257 to 452 s each on 16 vCPUs (AMD EPYC, Intel Xeon).", "melt and quench of the insulator on the channel with PET-MAD, 10 runs (292 atoms): 917 to 1,839 s each on 16 vCPUs (AMD EPYC, Intel Xeon).", "r²SCAN relaxation of the stack in our DFT code, 10 runs (382 atoms): 399 to 797 s each on 16 vCPUs (AMD EPYC, Intel Xeon)."]}